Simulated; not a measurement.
{"formula": "GdCu2InO4", "space_group": "P-3m1", "property": "refractive index and optical absorption", "method": {"name": "r²SCAN by independent particles, moved to HSE06's gap, without excitons, local fields, phonons or spin–orbit coupling", "program": "dft", "known_error": "We have no test on magnets, and in our tests on 54 other crystals with direct gaps over 1.2 eV, it missed the refractive index measured below the gap by 3% on average."}, "notes": ["Spin–orbit coupling, which is left out, may change the gap and this spectrum.", "The onsets share the error of HSE06's gap. In our tests on 80 compounds of Cu or Ag, HSE06 missed the measured gap by 0.35 eV on average, and was usually too narrow.", "The remaining notes are on the crystal's structure and ground state.", "r²SCAN binds monovalent Cu in oxides too weakly against divalent Cu and the metal, by about 0.1 eV for each Cu atom in our test against measurement. So it makes Cu₂O unstable against CuO and Cu, though the real one is stable.", "The gap of an oxide of Zn, Cd, In or tetravalent Sn in r²SCAN is often half the real one.", "r²SCAN can choose the wrong magnetic order, or give one to a crystal that really has none."], "caution": "Some of these results are doubtful; see the notes after them.", "values": {"refractive_index_at_long_wavelengths": 2.12, "electronic_permittivity": 4.51, "refractive_index_at_589_nm": 2.24, "refractive_index_at_589_nm_by_polarisation": {"across c": 2.3, "along c": 2.09}, "birefringence_at_long_wavelengths": 0.147, "birefringence_at_589_nm": 0.21, "abbe_number": null, "onset_of_direct_absorption_at_1_per_μm_eV": 2.56, "onset_above_band_gap_eV": 0.73, "onset_of_direct_absorption_at_10_per_μm_eV": 4.22, "direct_absorption_at_589_nm_per_μm": 0.008, "efficiency_of_an_ideal_solar_cell_0.5_μm_thick_by_direct_absorption_percent": 9.8}, "structure": {"cell": {"a": 3.47, "c": 11.423}, "sites": [["Gd", "1a", 0, 0, 0], ["Cu", "2d", "1/3", "2/3", 0.2548], ["In", "1b", 0, 0, 0.5], ["O", "2d", "1/3", "2/3", 0.0966], ["O", "2d", "1/3", "2/3", 0.4142]], "relaxed_in": "r²SCAN", "starting_structure": "a calculated one from the Open Quantum Materials Database"}, "ground_state": {"method": "r²SCAN", "program": "dft", "energy_above_hull_meV_per_atom": 58, "magnetic_order": "antiferromagnetic"}, "notes_on_the_results": {"notes": ["Every transition is moved up by 1.04 eV, which makes the least direct gap 1.96 eV, as in HSE06. The band gap in HSE06 is 1.83 eV, and without phonons nothing is absorbed between the two.", "The transition across r²SCAN's least direct gap is forbidden or nearly so: its Kane energy 2|p|²/m is under 0.01 eV. The first transition at that point whose mean Kane energy is 1 eV or more lies 2.34 eV higher.", "Direct absorption that is under 1 per μm, but can still matter in a thick piece, begins at the least direct gap of 1.96 eV.", "Some polarisation reaches 1 per μm at 2.26 eV, and at 3.16 eV all of them do, a spread of 0.90 eV. By axis, it is first reached at 2.27 eV across c and 3.16 eV along c. In between, the strongest absorption falls back to 0.96 per μm, at 2.48 eV.", "Up to 9 eV, the mean ε₂, smoothed by 0.1 eV, has peaks of 0.33 at 2.8 eV and 6.8 at 5.1 eV.", "Light of 589 nm lies above the direct gap, so the index there is the real part of a complex one, which we haven't tested and which can change fast with the wavelength. The mean index rises by 0.0969 from 656 to 486 nm, for an Abbe number of 12.8, which doesn't count, since the crystal absorbs at or near those wavelengths.", "Sunlight (AM1.5G) offers 18.7 mA/cm² above the band gap of 1.83 eV, of which a film 500 nm thick on a mirror, with no reflection at its front, absorbs 7.1 by direct transitions. With only the radiative loss of a perfect absorber with that gap, a film's efficiency would be 9.8%. That is as uncertain as the absorption near the edge.", "The shift exceeds the gap that it corrects, so the strength of the absorption near the edge is uncertain. Where that absorption is strong, the index is uncertain too, even at long wavelengths. In a magnet one shift for all transitions is crude, and those within an ion's own shell, which colour many such crystals, are missing. r²SCAN misplaces the f levels of Gd, so the transitions from or to them are unreliable.", "The order of its spins splits polarisations that the given structure makes alike, so the spread of the onsets is unsure, and the birefringence may owe something to that order."]}, "run_times": {"this_property": ["HSE06 single point with band energies (16 atoms, 36 k-points, bands at 5 k-points, spin-polarised): 2.2 min on 16 vCPUs (Intel Xeon).", "r²SCAN single point with independent-particle optics (16 atoms, 288 k-points, 168 bands, k·p interpolation between the k-points, spin-polarised): 2.5 min on 16 vCPUs (Intel Xeon).", "r²SCAN single point with independent-particle optics (16 atoms, 288 k-points, 1 k-point for the optics, 46 empty bands, spin-polarised): 45 s on 16 vCPUs (AMD EPYC).", "Together these used 88 vCPU-minutes."]}}